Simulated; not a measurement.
{"formula": "KRhO2", "space_group": "R-3m", "property": "spin–orbit splittings at the band edges", "method": {"name": "r²SCAN with spin–orbit coupling", "program": "dft", "known_error": "In our tests on 11 semiconductors with no atom heavier than tellurium, r²SCAN's split-off energies were typically 5% under the measured ones (in Carrier and Wei, arXiv:cond-mat/0403409), while its gaps are usually too narrow, and its spin splittings have had only one test against measurement (Sakano et al., arXiv:1205.3005)."}, "notes": ["The bands, and so the gap, were made self-consistent with spin–orbit coupling, with no atom moved.", "The crystal has an inversion, which with time reversal keeps every level twofold, so no band's spins are split.", "Coordinates of k are in the reciprocal axes of the conventional cell.", "The remaining notes are on the crystal's structure and ground state.", "In our tests on compounds of Rh, Ir, Pd, Pt or Au with oxygen or a halogen, the gap in r²SCAN was typically 30 to 50% narrower than HSE06's, which may itself be too wide."], "caution": "The crystal's structure or ground state is in some doubt; see the notes after the results.", "values": {"r²SCAN_gap_without_the_coupling_eV": 1.78, "r²SCAN_gap_with_the_coupling_eV": 1.78, "valence_top_at": "near k = (0.1, 0, 1.2)", "conduction_bottom_at": "near k = (0.3, 0, 0.85)", "valence_spin_splitting_meV": 0, "valence_spin_splitting_coefficient_α_eV_Å": 0, "conduction_spin_splitting_meV": 0, "conduction_spin_splitting_coefficient_α_eV_Å": 0}, "structure": {"cell": {"a": 3.194, "c": 17.071}, "sites": [["K", "3a", 0, 0, 0], ["Rh", "3b", 0, 0, 0.5], ["O", "6c", 0, 0, 0.2233]], "relaxed_in": "r²SCAN", "starting_structure": "a calculated one from the Alexandria database"}, "ground_state": {"method": "r²SCAN", "program": "dft", "energy_above_hull_meV_per_atom": 0, "magnetic_order": "none"}, "notes_on_the_results": {"notes": ["Without the coupling, neither edge is a threefold level that lies clear of the other bands, so no split-off energy is given.", "The remaining notes are on the crystal's structure and ground state.", "Learned potentials relaxed some other structures of this formula and put them higher, and DFT didn't calculate them, so one may still be lower."]}, "run_times": {"this_property": ["r²SCAN+SOC single point with band energies (4 atoms, 196 k-points, with a search for the band edges over many further k-points): 10 s on 4 vCPUs (Intel Xeon)."]}}